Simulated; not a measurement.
{"material": "amorphous Ca₀.₆Al₀.₄O₁.₂ on monolayer MoTe₂", "family": "amorphous insulators on monolayer channels", "design": {"channel": "MoTe2", "host": "Ca", "guest": "Al", "share": 0.4, "nitrogen": 0}, "what": "one periodic stack of amorphous Ca₀.₆Al₀.₄O₁.₂ and monolayer MoTe₂, with two interfaces", "formula": "Al30Ca45Mo12H8O94Te24", "method": "A stack is periodic, with one perfect trigonal prismatic sheet of 12 formula units between the two faces of a film of the insulator. The film was melted and quenched alone by the learned potential PET-MAD, with every mass set to 25 u, and four hydrogens on each face, which extra anions balance (two H₂O in an oxide). Restraints kept it within 21 Å, the anions apart, and each hydrogen on an anion near its face. That potential, with D3's dispersion, laid the sheet on the film and set the stack's height. Then r²SCAN+rVV10 relaxed its atoms for up to about eight steps at Γ, and r²SCAN at one other k-point lined up the sheet and the film's middle by the potentials at their atoms. The insulator's edges are medians over 6 cells of the glass alone, which PET-MAD quenched and r²SCAN relaxed. They are from PBE0 with 1/ε∞ of exact exchange, in one snapshot of PET-MAD's zero-point and 300 K vibrations. The sheet is cut from the 2H crystal, as r²SCAN+rVV10 relaxes that. Its edges are the free sheet's in HSE06, each moved as spin–orbit coupling moves r²SCAN's. The code is our DFT code, but for the crystal, the spin–orbit shifts and the glass's ε∞, which are VASP's.", "check_against_measurements": {"summary": "This method failed its check, against 20 barriers for holes by photoemission on MoS₂ and WS₂ of one or more layers. A change of insulator was 1.31 eV off (root mean square), where 0.5 was allowed and predicting no change gives 1.28. The values were 1.0 eV off, and the worst, one each of TiO₂ and ZnO, 2.5 eV. Three changes of channel on silica were 0.95 eV off, against 0.57. Six conduction edges by internal photoemission were from 0.4 eV too low to 1.4 eV too high. These figures are from before hydrogen was tethered to the anions in the melt. The channel's gap, which the barrier for electrons subtracts, is unchecked, as are the density, the permittivity and the bonds.", "properties": {}}, "caveats": ["The barriers rest on the dipoles of the film's faces, which the potential and the assumed amount of hydrogen set, and the standard errors leave that out. The potential feels no long-range field, and nothing keeps a film unpolarised. So a stack's barriers are for the film's middle, between faces whose own can differ by 2 eV. An insulator that is grown on a sheet may meet it quite differently, and its screening of the sheet's gap isn't included.", "A stack has a gap if r²SCAN gives it over 0.3 eV at its one k-point. The others are averaged in, and the mean is unsound if they are the majority.", "By our own rule, a cell is partly crystallised if its cations' strongest Bragg peak is over half a perfect crystal's. Glassy ones have 0.15 to 0.4 of it, and some lie between.", "The hybrid's gaps of these glasses can miss those of real films by about 2 eV either way. Silica's is 9.9 eV against a measured 8.9 (Afanas'ev and Stesmans, 2000).", "The quick quench leaves defects in some films, such as molecules of water, or silicon with under four anions."], "this_stack": {"electron_barrier_ev": 3.113, "hole_barrier_ev": 1.508, "r2scan_gap_at_one_k_point_ev": 0.962}, "mean_of_all_stacks": {"electron_barrier_ev": 2.699, "hole_barrier_ev": 1.922, "percent_with_a_gap": 100.0}, "partly_crystallised": false, "strongest_bragg_peak_of_the_cations": 0.157, "closest_pair_across_without_hydrogen": {"atoms": "Te–O", "angstrom": 2.97}, "hydrogens_on_no_anion": 0, "oxygens_with_two_or_more_hydrogens": 0, "quench_ps": 14.7, "structure_from_learned_potential": {"lattice_angstrom": [[12.271, 0.0, 0.0], [-6.135, 10.627, 0.0], [0.0, 0.0, 27.575]], "sites_fractional": [["Mo", 0.146, 0.6718, 0.0616], ["Te", 0.8129, 0.34, 0.9939], ["Te", 0.8103, 0.3377, 0.1255], ["Mo", 0.3112, 0.0063, 0.0604], ["Te", 0.9828, 0.6769, 0.9981], ["Te", 0.9773, 0.6718, 0.1259], ["Mo", 0.1446, 0.1725, 0.0609], ["Te", 0.8123, 0.8377, 0.9943], ["Te", 0.8097, 0.84, 0.1259], ["Mo", 0.3118, 0.5062, 0.0598], ["Te", 0.9803, 0.1732, 0.9947], ["Te", 0.9768, 0.1721, 0.1252], ["Mo", 0.474, 0.8338, 0.0579], ["Te", 0.1444, 0.5063, 0.9952], ["Te", 0.1438, 0.5032, 0.1258], ["Mo", 0.4759, 0.3372, 0.0604], ["Te", 0.144, 0.006, 0.9957], ["Te", 0.1458, 0.0066, 0.1266], ["Mo", 0.6442, 0.6747, 0.0601], ["Te", 0.31, 0.3378, 0.9953], ["Te", 0.3115, 0.3398, 0.1257], ["Mo", 0.8144, 0.0053, 0.0588], ["Te", 0.4772, 0.6705, 0.9934], ["Te", 0.4768, 0.6725, 0.1252], ["Mo", 0.6445, 0.177, 0.0585], ["Te", 0.3067, 0.837, 0.9952], ["Te", 0.3151, 0.8409, 0.1241], ["Mo", 0.812, 0.5043, 0.0605], ["Te", 0.4751, 0.1713, 0.9943], ["Te", 0.4791, 0.1733, 0.1254], ["Mo", 0.9778, 0.8415, 0.0617], ["Te", 0.6432, 0.5055, 0.996], ["Te", 0.6441, 0.5056, 0.1248], ["Mo", 0.977, 0.3385, 0.06], ["Te", 0.6451, 0.006, 0.9943], ["Te", 0.6413, 0.005, 0.1192], ["Ca", 0.2512, 0.5371, 0.6987], ["O", 0.5092, 0.8108, 0.4784], ["Al", 0.1539, 0.5891, 0.7968], ["O", 0.3716, 0.4435, 0.7051], ["O", 0.8266, 0.6977, 0.3814], ["O", 0.216, 0.75, 0.2363], ["Ca", 0.5414, 0.395, 0.7247], ["O", 0.0998, 0.5151, 0.5352], ["Ca", 0.1553, 0.2085, 0.3975], ["O", 0.5002, 0.2546, 0.3093], ["O", 0.9828, 0.6975, 0.7214], ["O", 0.1789, 0.6577, 0.7384], ["O", 0.0729, 0.8944, 0.8629], ["O", 0.4085, 0.8874, 0.6152], ["Al", 0.0574, 0.8641, 0.722], ["Al", 0.2933, 0.0983, 0.705], ["O", 0.3641, 0.3188, 0.2464], ["Ca", 0.3709, 0.1302, 0.5677], ["O", 0.1013, 0.8181, 0.5604], ["O", 0.4348, 0.8573, 0.905], ["O", 0.6812, 0.364, 0.819], ["O", 0.4458, 0.9436, 0.3025], ["O", 0.6337, 0.8586, 0.6509], ["Ca", 0.1561, 0.3582, 0.5383], ["Al", 0.0586, 0.6207, 0.6958], ["Al", 0.3559, 0.8587, 0.3511], ["Al", 0.3278, 0.6184, 0.3861], ["O", 0.751, 0.1804, 0.4494], ["Ca", 0.6702, 0.4817, 0.5771], ["O", 0.2226, 0.2668, 0.4756], ["O", 0.8233, 0.8349, 0.5989], ["O", 0.8188, 0.6618, 0.8067], ["Al", 0.4686, 0.2745, 0.3742], ["Al", 0.5773, 0.7266, 0.5048], ["O", 0.0078, 0.0124, 0.4997], ["Ca", 0.7371, 0.5383, 0.4535], ["Ca", 0.6106, 0.5994, 0.3586], ["O", 0.6613, 0.7228, 0.839], ["Ca", 0.5816, 0.418, 0.2536], ["Al", 0.4602, 0.5661, 0.573], ["O", 0.9518, 0.4564, 0.7016], ["Ca", 0.3968, 0.4466, 0.4439], ["Al", 0.7643, 0.9345, 0.6131], ["Ca", 0.9345, 0.373, 0.4886], ["O", 0.3077, 0.8537, 0.4991], ["Ca", 0.5218, 0.9262, 0.5478], ["Ca", 0.8194, 0.5104, 0.7581], ["O", 0.8304, 0.5146, 0.6302], ["O", 0.5614, 0.5983, 0.2714], ["Al", 0.8132, 0.3834, 0.6638], ["Ca", 0.2669, 0.6571, 0.5799], ["O", 0.9592, 0.2216, 0.5482], ["O", 0.4185, 0.1861, 0.7445], ["O", 0.7326, 0.8065, 0.4829], ["O", 0.8101, 0.215, 0.3467], ["Ca", 0.0444, 0.0472, 0.6271], ["Ca", 0.8444, 0.4312, 0.3375], ["O", 0.9994, 0.2869, 0.4243], ["O", 0.1305, 0.6569, 0.6388], ["Ca", 0.0707, 0.6845, 0.398], ["O", 0.2464, 0.4529, 0.386], ["O", 0.9559, 0.1435, 0.7587], ["O", 0.2172, 0.719, 0.8373], ["O", 0.4029, 0.7213, 0.6878], ["O", 0.6296, 0.327, 0.486], ["O", 0.3297, 0.2936, 0.345], ["Al", 0.9252, 0.2487, 0.2982], ["Ca", 0.3233, 0.3943, 0.7855], ["O", 0.3016, 0.4876, 0.5933], ["Ca", 0.6599, 0.5173, 0.8578], ["Al", 0.6958, 0.2874, 0.4361], ["O", 0.6747, 0.8149, 0.333], ["Ca", 0.21, 0.8711, 0.6301], ["O", 0.5409, 0.4239, 0.4045], ["O", 0.8301, 0.4331, 0.4234], ["O", 0.7281, 0.5219, 0.308], ["O", 0.5661, 0.2764, 0.5894], ["Al", 0.1719, 0.8719, 0.5033], ["Ca", 0.8767, 0.8692, 0.8327], ["O", 0.7008, 0.5979, 0.7161], ["O", 0.6387, 0.1491, 0.2365], ["Ca", 0.5623, 0.1543, 0.6571], ["Ca", 0.5926, 0.1349, 0.3185], ["O", 0.0395, 0.8809, 0.6606], ["O", 0.8235, 0.599, 0.5272], ["Ca", 0.6212, 0.8607, 0.4038], ["O", 0.8355, 0.0241, 0.4064], ["O", 0.2494, 0.042, 0.501], ["O", 0.5302, 0.5168, 0.6158], ["Ca", 0.2494, 0.0334, 0.8114], ["O", 0.3216, 0.7019, 0.3343], ["O", 0.6865, 0.3283, 0.7068], ["O", 0.2234, 0.9409, 0.7306], ["Al", 0.8292, 0.1947, 0.5841], ["Ca", 0.9308, 0.8773, 0.4289], ["O", 0.0502, 0.5088, 0.3621], ["O", 0.4405, 0.9075, 0.4065], ["Al", 0.8642, 0.1078, 0.814], ["O", 0.1847, 0.4672, 0.7807], ["Ca", 0.7499, 0.984, 0.7165], ["Al", 0.1664, 0.1261, 0.5101], ["O", 0.1923, 0.1843, 0.8011], ["Ca", 0.1345, 0.8526, 0.2742], ["O", 0.9342, 0.3805, 0.2716], ["Al", 0.8525, 0.6757, 0.3184], ["O", 0.7902, 0.2406, 0.6397], ["Ca", 0.8887, 0.9721, 0.328], ["Ca", 0.3627, 0.8518, 0.7461], ["Ca", 0.9747, 0.3401, 0.7597], ["Ca", 0.3288, 0.3357, 0.636], ["O", 0.2532, 0.6634, 0.4296], ["Al", 0.2129, 0.0137, 0.3599], ["Ca", 0.9828, 0.593, 0.569], ["O", 0.4583, 0.7918, 0.8067], ["Al", 0.4969, 0.8664, 0.6606], ["Ca", 0.0053, 0.6877, 0.8464], ["O", 0.6242, 0.8356, 0.2332], ["Al", 0.8454, 0.1718, 0.4033], ["Ca", 0.8327, 0.3697, 0.8612], ["Al", 0.0844, 0.3953, 0.3783], ["O", 0.0531, 0.8013, 0.4595], ["Ca", 0.2706, 0.3992, 0.2969], ["O", 0.0672, 0.0031, 0.3724], ["O", 0.7348, 0.9628, 0.8057], ["O", 0.5062, 0.5568, 0.5114], ["O", 0.7862, 0.287, 0.5471], ["Ca", 0.4212, 0.7806, 0.2583], ["O", 0.1745, 0.1446, 0.6995], ["O", 0.9942, 0.6748, 0.3113], ["Ca", 0.9043, 0.8044, 0.5327], ["O", 0.5399, 0.4981, 0.7923], ["Al", 0.6066, 0.8082, 0.8058], ["O", 0.8218, 0.2219, 0.8135], ["O", 0.509, 0.7263, 0.5644], ["Al", 0.3696, 0.7986, 0.4556], ["O", 0.2081, 0.1866, 0.5719], ["O", 0.8361, 0.785, 0.279], ["Ca", 0.5482, 0.6508, 0.682], ["O", 0.4013, 0.9808, 0.8176], ["O", 0.5465, 0.9913, 0.7045], ["O", 0.3436, 0.0948, 0.6465], ["O", 0.5135, 0.0915, 0.526], ["O", 0.2176, 0.8706, 0.3576], ["O", 0.8773, 0.0522, 0.6506], ["Al", 0.6816, 0.7681, 0.2737], ["Ca", 0.586, 0.1753, 0.7816], ["Al", 0.676, 0.6488, 0.7759], ["Al", 0.345, 0.2149, 0.2922], ["Ca", 0.4257, 0.0691, 0.4519], ["O", 0.9551, 0.0842, 0.8581], ["Al", 0.3778, 0.8406, 0.8461], ["Al", 0.0818, 0.1108, 0.7544], ["O", 0.576, 0.217, 0.3936], ["O", 0.8459, 0.5475, 0.8957], ["O", 0.4774, 0.6435, 0.4024], ["O", 0.9883, 0.5107, 0.8097], ["O", 0.2938, 0.5589, 0.2482], ["Al", 0.6313, 0.244, 0.5375], ["Ca", 0.1066, 0.5666, 0.2835], ["O", 0.235, 0.0552, 0.2964], ["O", 0.8843, 0.1034, 0.2734], ["Ca", 0.7365, 0.0396, 0.2225], ["Ca", 0.8468, 0.0474, 0.4979], ["O", 0.0104, 0.9428, 0.763], ["O", 0.3314, 0.1274, 0.3965], ["O", 0.0694, 0.2928, 0.3292], ["Ca", 0.8454, 0.7024, 0.6566], ["O", 0.7311, 0.0248, 0.5698], ["O", 0.6457, 0.7662, 0.7489], ["H", 0.2794, 0.5283, 0.2153], ["H", 0.1952, 0.7247, 0.2031], ["H", 0.4882, 0.5885, 0.2542], ["H", 0.5544, 0.1125, 0.2239], ["H", 0.8546, 0.5597, 0.9302], ["H", 0.5177, 0.928, 0.9095], ["H", 0.0911, 0.9214, 0.8962], ["H", 0.045, 0.1297, 0.8508]]}, "structure_after_r2scan": {"lattice_angstrom": [[12.271, 0.0, 0.0], [-6.135, 10.627, 0.0], [0.0, 0.0, 27.575]], "sites_fractional": [["Mo", 0.1513, 0.7296, 0.0682], ["Te", 0.8162, 0.3799, 0.0004], ["Te", 0.8164, 0.3807, 0.1362], ["Mo", 0.3298, 0.0504, 0.0675], ["Te", 0.9863, 0.7181, 0.0015], ["Te", 0.9838, 0.7156, 0.1355], ["Mo", 0.1502, 0.2292, 0.0673], ["Te", 0.8165, 0.881, 1.0], ["Te", 0.8161, 0.8815, 0.136], ["Mo", 0.3293, 0.5478, 0.0651], ["Te", 0.9835, 0.2151, 0.9996], ["Te", 0.9839, 0.2154, 0.1357], ["Mo", 0.4694, 0.8677, 0.0655], ["Te", 0.1481, 0.5488, 0.0064], ["Te", 0.1508, 0.5475, 0.1265], ["Mo", 0.4695, 0.3685, 0.0674], ["Te", 0.1498, 0.0488, 0.0072], ["Te", 0.1504, 0.0501, 0.1286], ["Mo", 0.6502, 0.7295, 0.068], ["Te", 0.3168, 0.3803, 0.9988], ["Te", 0.3174, 0.3843, 0.1347], ["Mo", 0.8317, 0.0482, 0.0674], ["Te", 0.4853, 0.7152, 0.9983], ["Te", 0.4797, 0.7124, 0.1337], ["Mo", 0.6502, 0.229, 0.0676], ["Te", 0.3148, 0.8824, 0.9993], ["Te", 0.3213, 0.886, 0.134], ["Mo", 0.831, 0.5478, 0.0679], ["Te", 0.4836, 0.2157, 0.9999], ["Te", 0.484, 0.2173, 0.1354], ["Mo", 0.9704, 0.8702, 0.0681], ["Te", 0.6505, 0.5491, 0.0078], ["Te", 0.6498, 0.548, 0.128], ["Mo", 0.969, 0.3672, 0.0677], ["Te", 0.6514, 0.049, 0.0065], ["Te", 0.6495, 0.0471, 0.1258], ["Ca", 0.2443, 0.5298, 0.6997], ["O", 0.5153, 0.8018, 0.4746], ["Al", 0.15, 0.5856, 0.7971], ["O", 0.3658, 0.4366, 0.7034], ["O", 0.8116, 0.6849, 0.3809], ["O", 0.2136, 0.7437, 0.2379], ["Ca", 0.5361, 0.3892, 0.7222], ["O", 0.0972, 0.5027, 0.535], ["Ca", 0.1536, 0.1858, 0.3966], ["O", 0.4952, 0.234, 0.3138], ["O", 0.9781, 0.6938, 0.7185], ["O", 0.1747, 0.6537, 0.7384], ["O", 0.0683, 0.893, 0.8596], ["O", 0.4034, 0.8741, 0.6117], ["Al", 0.0519, 0.8605, 0.7178], ["Al", 0.2887, 0.0942, 0.7028], ["O", 0.3746, 0.3016, 0.2436], ["Ca", 0.3793, 0.128, 0.5665], ["O", 0.1076, 0.805, 0.5565], ["O", 0.425, 0.8569, 0.9071], ["O", 0.68, 0.3635, 0.8199], ["O", 0.4819, 0.9327, 0.2958], ["O", 0.6293, 0.8479, 0.6502], ["Ca", 0.1539, 0.3463, 0.5371], ["Al", 0.0554, 0.6165, 0.6951], ["Al", 0.3721, 0.8504, 0.3425], ["Al", 0.3311, 0.6054, 0.3802], ["O", 0.7547, 0.1746, 0.4477], ["Ca", 0.669, 0.4677, 0.5715], ["O", 0.2251, 0.2577, 0.4736], ["O", 0.8247, 0.8316, 0.5968], ["O", 0.8145, 0.6577, 0.8047], ["Al", 0.4577, 0.2583, 0.376], ["Al", 0.5861, 0.7226, 0.5035], ["O", 0.0127, 0.0052, 0.4955], ["Ca", 0.7392, 0.5351, 0.4522], ["Ca", 0.6, 0.5739, 0.3539], ["O", 0.6568, 0.7177, 0.8381], ["Ca", 0.5959, 0.3804, 0.2545], ["Al", 0.4661, 0.5596, 0.5706], ["O", 0.9488, 0.4522, 0.7012], ["Ca", 0.3944, 0.4424, 0.4438], ["Al", 0.753, 0.9198, 0.6093], ["Ca", 0.933, 0.369, 0.4869], ["O", 0.3143, 0.8489, 0.4904], ["Ca", 0.5157, 0.9142, 0.5439], ["Ca", 0.8151, 0.5063, 0.7569], ["O", 0.8264, 0.5048, 0.6284], ["O", 0.5722, 0.5821, 0.2667], ["Al", 0.8097, 0.3757, 0.6633], ["Ca", 0.2648, 0.6459, 0.5808], ["O", 0.968, 0.1957, 0.556], ["O", 0.411, 0.181, 0.7441], ["O", 0.7405, 0.8025, 0.4808], ["O", 0.81, 0.2082, 0.3458], ["Ca", 0.0345, 0.0448, 0.6218], ["Ca", 0.8533, 0.4259, 0.3374], ["O", 0.0028, 0.2787, 0.4242], ["O", 0.1278, 0.6506, 0.6383], ["Ca", 0.0871, 0.6773, 0.3962], ["O", 0.25, 0.4396, 0.3791], ["O", 0.9487, 0.1396, 0.7557], ["O", 0.2128, 0.7162, 0.8372], ["O", 0.396, 0.7109, 0.6855], ["O", 0.6534, 0.3314, 0.4916], ["O", 0.3203, 0.2716, 0.3419], ["Al", 0.9205, 0.2366, 0.2953], ["Ca", 0.3183, 0.3877, 0.7842], ["O", 0.3062, 0.4811, 0.5889], ["Ca", 0.6581, 0.5187, 0.857], ["Al", 0.697, 0.2814, 0.438], ["O", 0.6772, 0.8075, 0.3264], ["Ca", 0.2085, 0.8657, 0.6278], ["O", 0.5296, 0.4082, 0.4046], ["O", 0.8292, 0.4253, 0.4212], ["O", 0.7294, 0.506, 0.3087], ["O", 0.577, 0.2646, 0.5901], ["Al", 0.1764, 0.8624, 0.4997], ["Ca", 0.8722, 0.8661, 0.8278], ["O", 0.6953, 0.5911, 0.7144], ["O", 0.6392, 0.1909, 0.2464], ["Ca", 0.5624, 0.1474, 0.658], ["Ca", 0.5932, 0.126, 0.3301], ["O", 0.036, 0.8775, 0.6561], ["O", 0.8301, 0.5967, 0.5255], ["Ca", 0.6316, 0.8458, 0.4007], ["O", 0.8415, 0.0177, 0.4023], ["O", 0.253, 0.0328, 0.501], ["O", 0.5317, 0.5056, 0.6138], ["Ca", 0.2473, 0.0322, 0.8083], ["O", 0.3266, 0.6897, 0.3284], ["O", 0.6836, 0.3225, 0.7073], ["O", 0.2176, 0.9363, 0.7281], ["Al", 0.8344, 0.17, 0.5908], ["Ca", 0.9324, 0.8659, 0.4262], ["O", 0.0569, 0.496, 0.361], ["O", 0.4528, 0.8993, 0.399], ["Al", 0.8594, 0.1036, 0.8121], ["O", 0.1808, 0.4633, 0.7813], ["Ca", 0.7433, 0.9826, 0.7134], ["Al", 0.1704, 0.1178, 0.5087], ["O", 0.1838, 0.1779, 0.7978], ["Ca", 0.1106, 0.8345, 0.272], ["O", 0.9417, 0.3744, 0.2698], ["Al", 0.8487, 0.6619, 0.3202], ["O", 0.7865, 0.2304, 0.6418], ["Ca", 0.8901, 0.9663, 0.3233], ["Ca", 0.3594, 0.8469, 0.7456], ["Ca", 0.9697, 0.3376, 0.7603], ["Ca", 0.3248, 0.3288, 0.6338], ["O", 0.2623, 0.6535, 0.4248], ["Al", 0.2137, 0.9952, 0.3557], ["Ca", 0.9838, 0.5851, 0.5691], ["O", 0.4557, 0.7903, 0.8081], ["Al", 0.4912, 0.8556, 0.6584], ["Ca", 0.0012, 0.6865, 0.8446], ["O", 0.6222, 0.8149, 0.2281], ["Al", 0.8493, 0.1649, 0.402], ["Ca", 0.8308, 0.3687, 0.8614], ["Al", 0.0868, 0.3789, 0.3759], ["O", 0.0618, 0.7956, 0.4543], ["Ca", 0.2609, 0.372, 0.2922], ["O", 0.0646, 0.9801, 0.3656], ["O", 0.7318, 0.9574, 0.8033], ["O", 0.5167, 0.5523, 0.5093], ["O", 0.7968, 0.2618, 0.5481], ["Ca", 0.4155, 0.7468, 0.2533], ["O", 0.1681, 0.1385, 0.6959], ["O", 0.9913, 0.6611, 0.3156], ["Ca", 0.9104, 0.8004, 0.5317], ["O", 0.5354, 0.4914, 0.791], ["Al", 0.6023, 0.8031, 0.8046], ["O", 0.8167, 0.2177, 0.8142], ["O", 0.5176, 0.721, 0.5626], ["Al", 0.3797, 0.7912, 0.449], ["O", 0.2124, 0.1791, 0.57], ["O", 0.8434, 0.7718, 0.2769], ["Ca", 0.5416, 0.6413, 0.6803], ["O", 0.3975, 0.9782, 0.8171], ["O", 0.5399, 0.9795, 0.7025], ["O", 0.3462, 0.0921, 0.6455], ["O", 0.5178, 0.086, 0.523], ["O", 0.2327, 0.8602, 0.3499], ["O", 0.8635, 0.0568, 0.6419], ["Al", 0.687, 0.7534, 0.2689], ["Ca", 0.5814, 0.1749, 0.7829], ["Al", 0.67, 0.6423, 0.7739], ["Al", 0.3459, 0.1974, 0.2904], ["Ca", 0.4206, 0.0528, 0.4512], ["O", 0.9531, 0.0808, 0.8552], ["Al", 0.3731, 0.8388, 0.8467], ["Al", 0.0746, 0.1062, 0.7507], ["O", 0.5675, 0.2069, 0.3999], ["O", 0.8449, 0.5491, 0.8966], ["O", 0.4802, 0.6324, 0.3973], ["O", 0.9839, 0.5074, 0.8096], ["O", 0.2755, 0.5324, 0.2455], ["Al", 0.6442, 0.2304, 0.5394], ["Ca", 0.11, 0.559, 0.2837], ["O", 0.237, 0.0376, 0.2921], ["O", 0.8626, 0.0892, 0.2691], ["Ca", 0.6736, 0.0147, 0.2433], ["Ca", 0.8504, 0.0412, 0.4977], ["O", 0.0005, 0.9377, 0.7578], ["O", 0.3212, 0.1078, 0.3959], ["O", 0.0598, 0.2669, 0.3281], ["Ca", 0.8393, 0.6924, 0.6541], ["O", 0.7208, 0.007, 0.5656], ["O", 0.6374, 0.7582, 0.7477], ["H", 0.2471, 0.5015, 0.2132], ["H", 0.1902, 0.7163, 0.2049], ["H", 0.5009, 0.564, 0.2463], ["H", 0.5491, 0.1465, 0.2408], ["H", 0.8562, 0.5708, 0.9304], ["H", 0.5155, 0.8991, 0.9091], ["H", 0.0851, 0.9276, 0.8919], ["H", 0.0424, 0.1258, 0.8467]]}, "definitions": "The barrier for holes is the channel's valence edge less the insulator's, and that for electrons is the insulator's conduction edge less the channel's. By our own rule, the glass's valence edge passes over one filled level for every 20 anions, which in oxides usually puts it 0.2 to 0.7 eV under the highest, and with nitrogen can put it further. Its conduction edge passes over up to as many empty levels that are spread over fewer than ten atoms.", "run_times": ["r²SCAN and HSE06 on the channel in our DFT code, 2 runs (3 to 12 atoms): 17 to 235 s each on 16 vCPUs (AMD EPYC, Intel Xeon).", "melt, quench and vibrations of the glass with PET-MAD, 6 runs (121 atoms): 2,445 to 3,901 s each on 4 vCPUs (AMD EPYC).", "r²SCAN relaxation of the glass in our DFT code, 6 runs (121 atoms): 90 to 848 s each on 16 vCPUs (AMD EPYC).", "levels of the glass in our DFT code, once with HSE06 and twice with dielectric-dependent PBE0, 6 runs (121 atoms): 281 to 535 s each on 16 vCPUs (AMD EPYC, Intel Xeon).", "melt and quench of the film with PET-MAD, 16 runs (177 atoms): 2,945 to 3,987 s each on 4 vCPUs (AMD EPYC).", "relaxation of the sheet on the film with PET-MAD and D3, 16 runs (213 atoms): 524 to 851 s each on 4 vCPUs (AMD EPYC, Intel Xeon).", "r²SCAN+rVV10 relaxation of the stack in our DFT code, 15 runs (213 atoms): 108 to 261 s each on 16 vCPUs (AMD EPYC, Intel Xeon).", "r²SCAN+rVV10 relaxation of the stack in our DFT code, with no result as it stopped with an error, 2 runs: 230 to 314 s each on 16 vCPUs (AMD EPYC)."]}